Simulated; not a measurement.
{"formula": "BaRuPoO6", "space_group": "P312", "property": "Mössbauer parameters", "of": {"nucleus": "99Ru"}, "method": {"name": "r²SCAN", "program": "dft", "known_error": "In our tests its isomer shifts missed 11 measured ones by 0.06 mm/s on average, of a range of 1.9."}, "notes": ["The parameters are for atoms at rest. Velocities are for the γ ray of 89.4 keV. The coupling is eQVzz, for the excited level's tabulated quadrupole moment Q of +231 mb (Stone, IAEA, INDC(NDS)-0833, 2021).", "The hyperfine field rests on the calculated magnetic order, leaves out its orbital and dipolar parts, which can be as large, and isn't given as a value. In our tests on two oxides, with parallel spins, it was 0.9 and 2.9 times the measured one.", "The isomer shift is against Ru metal, from the density at the nucleus by a straight line that is fitted to the measured shifts of 11 sites. Four of those are complex ions, which we calculated in salts of our own choice. We haven't compared this nucleus's calculated couplings with measured ones.", "Spin–orbit coupling is left out, which can move the gradients at and beside Po. In our tests it moved some heavy elements' by next to nothing, and Bi's in Bi₂Se₃ by over half.", "The gradients are those of the magnetic state, whose order, uneven filling of the orbitals or slight distortion can give a site a gradient or an asymmetry that the structure's symmetry forbids.", "The gradient at Ru depends on how its open d shell is filled, which spin–orbit coupling, left out here, can change. In our tests on four salts of Fe with nearly degenerate d orbitals, the splittings were mostly 1.6 to 3 times too large.", "The remaining notes are on the crystal's structure and ground state.", "Nearly all the compounds of Po from which the hull is built are copies of like elements' compounds, so a missing competing phase is likelier than usual.", "The magnetic orders were compared without spin–orbit coupling, which is strong on Ru, and can change which is lowest.", "r²SCAN can choose the wrong magnetic order, or give one to a crystal that really has none."], "caution": "The crystal's structure or ground state is in some doubt; see the notes after the results.", "values": {"sites": {"Ru": {"isomer_shift_mm_per_s": 0.08, "quadrupole_coupling_mm_per_s": -0.03, "Vzz_1e21_V_per_m2": -0.41, "asymmetry": 0, "Vzz_axis": "along c", "contact_hyperfine_field_T": null}}}, "structure": {"cell": {"a": 5.456, "c": 5.726}, "sites": [["Ba", "1a", 0, 0, 0], ["Ru", "1d", "1/3", "2/3", 0.5], ["Po", "1f", "2/3", "1/3", 0.5], ["O", "6l", 0.0267, 0.3883, 0.6942]], "relaxed_in": "r²SCAN", "starting_structure": "a guess, made by putting other elements into another crystal's structure, with its cell estimated from like compounds, by learned potentials and a fit to DFT's volumes"}, "ground_state": {"method": "r²SCAN", "program": "dft", "energy_above_hull_meV_per_atom": 18, "magnetic_order": "antiferromagnetic"}, "notes_on_the_results": {"notes": ["At Ru the calculation gives a contact hyperfine field of size 40.0 T.", "By Löwdin's projections, Ru's d orbitals hold 5.98 electrons, and dxy + dx²−y² − (dxz + dyz)/2 − dz² is −0.03, with z along the axis of Vzz. These counts move charge from anions to cations, so they compare only between sites with like neighbours, and to about 0.03 electron. A positive imbalance makes Vzz more positive, but uneven p orbitals, which aren't counted, often outweigh it.", "The remaining notes are on the crystal's structure and ground state.", "Without a U, the gap in r²SCAN of a compound with moments on an open d shell can be several times too narrow."]}, "run_times": {"this_property": ["r²SCAN single point with electric field gradients (18 atoms, 196 k-points, spin-polarised): 24 s on 16 vCPUs (Intel Xeon).", "r²SCAN single point (18 atoms, 196 k-points, spin-polarised): 15 s on 16 vCPUs (AMD EPYC).", "Together these used 10 vCPU-minutes."]}}